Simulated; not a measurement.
{"formula": "Tl5S2Br", "space_group": "I4/mcm", "property": "orbital make-up of the electronic states", "method": {"name": "r²SCAN+rVV10, with Löwdin's projections of the states", "program": "our DFT code", "known_error": "In our tests on 61 crystals, our DFT code and VASP agreed within 0.05 eV on a centre and 1 point on a share nine times in ten, but another choice of orbitals often changes a share by 10 to 60% of itself, and typically moves a centre by 0.1 eV, or by 0.3 for an early metal's d and 0.7 for a metal's p."}, "notes": ["Our DFT code projects the states on free atoms' orbitals, made orthogonal by Löwdin's method, and our own script averages over energy, so counts and shares are approximate.", "A shell's centre is the mean energy of the middle 80% of its filled states, over all its element's atoms, and its marks are the means around their 10% and 90% points. Its count includes its share of the bonds, so a formally empty shell has one too.", "Energies are from the valence-band top, and states are counted down to −17 eV. A shell may have gaps between its marks, so its centre is a mean and needn't be a level. Weight in a distant band can pull a mark far out, and the centre too.", "The shares of the highest filled and the lowest empty state are means over any states that are degenerate with them. Those within 0.3 eV can differ, since a flatter band nearby can outweigh that state.", "The rest of the states lies in shells that aren't named, such as most elements' outer s, or in no orbital, as between the atoms.", "These states are calculated without spin–orbit coupling, which would split Br 4p and Tl 6p, and could mix or swap the make-up of the band edges.", "The remaining notes are on the crystal's structure and ground state.", "The ground state's two gaps alone don't show whether spin–orbit coupling has inverted the bands.", "Without spin–orbit coupling, a narrow gap in r²SCAN+rVV10 of a compound of Sb, Te, Hg or Tl can be too wide as well as too narrow.", "With spin–orbit coupling a gap in r²SCAN+rVV10 is usually too narrow, unless the bands are inverted, so it needn't be nearer the real one than the gap without."], "structure": {"cell": {"a": 8.399, "c": 12.998}, "sites": [["Tl", "4c", 0, 0, 0], ["Tl", "16l", 0.1469, 0.6469, 0.1412], ["S", "8h", 0.3403, 0.8403, 0], ["Br", "4a", 0, 0, 0.25]], "relaxed_in": "r²SCAN+rVV10", "starting_structure": "a calculated one, made by putting other elements into a structure from the Materials Project or the Crystallography Open Database and relaxing it with the learned potential PET-OMat"}, "values": {"filled_shells": {"Tl 6s": {"electrons_per_atom": 1.8, "centre_eV": -4.95, "lower_mark_eV": -6.8, "upper_mark_eV": -1.3}, "Tl 6p": {"electrons_per_atom": 1.0, "centre_eV": null, "lower_mark_eV": null, "upper_mark_eV": -1.3}, "S 3p": {"electrons_per_atom": 4.6, "centre_eV": -2.22, "lower_mark_eV": -5.5, "upper_mark_eV": -0.9}, "Br 4p": {"electrons_per_atom": 5.3, "centre_eV": -3.23, "lower_mark_eV": -5.2, "upper_mark_eV": -2.0}}, "shares_within_0.3_eV_of_the_valence_band_top_percent": {"S 3p": 55, "Tl 6s": 32, "Tl 6p": 9, "Br 4p": 3, "the rest": 1}, "shares_within_0.3_eV_of_the_conduction_band_bottom_percent": {"Tl 6p": 80, "Br 4p": 2, "Tl 6s": 2, "S 3p": 1, "the rest": 15}, "shares_of_the_highest_filled_state_percent": {"S 3p": 61, "Tl 6s": 32, "Tl 6p": 6}, "shares_of_the_lowest_empty_state_percent": {"Tl 6p": 84, "the rest": 16}}, "ground_state": {"method": "r²SCAN+rVV10", "program": "our DFT code", "energy_above_hull_meV_per_atom": 13, "magnetic_order": "none"}, "notes_on_the_results": {"notes": ["Part of Tl 6p lies far down, among the s bands, which pull its lower mark down to −12.7 eV, and can pull its centre too, which comes out at −4.70 eV, so neither is given as a value."]}, "run_times": {"this_property": ["Our DFT code, r²SCAN+rVV10 single point with density of states (16 atoms, 5×5×5 k-mesh, 9×9×9 k-mesh for the density of states): 72 s on 16 vCPUs (Intel Xeon)."]}}